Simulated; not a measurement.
{"formula": "Mg2CdZn2Te5", "space_group": "I-4m2", "property": "dielectric response", "method": {"name": "r²SCAN perturbation theory for the field, and r²SCAN+rVV10 finite displacements for the vibrations, at 0 K", "program": "dft", "known_error": "In our tests against measurements, in r²SCAN, electronic permittivities of main-group and closed-shell compounds were typically 4% too high (65 crystals), and static ones under 20 were 4% off (85, mostly measured at room temperature)."}, "notes": ["The indices and the reflectance, at normal incidence, hold well below the gap and above the vibrations, and the polarisability is by Clausius and Mossotti's relation. A single permittivity is a mean over directions, and the single index and the reflectance follow from the mean electronic permittivity. The principal indices are listed lowest first, and the birefringence is their spread.", "Tensors have x along a and y in the plane of a and b, and a Born tensor is that of the atom at its site's listed position, with a row for each direction of the field. An element's sites are numbered in the structure's order.", "The listed frequencies are harmonic, at Γ and transverse, with each degenerate set given once. Stability away from Γ wasn't calculated.", "The static permittivity is for a cell that keeps its shape, so it leaves out any part from a piezoelectric strain.", "The values leave out spin–orbit coupling.", "The remaining notes are on the crystal's structure and ground state.", "The gap in r²SCAN+rVV10 is typically 20 to 30% too narrow, by our tests.", "With spin–orbit coupling a gap in r²SCAN+rVV10 is usually too narrow, so it needn't be nearer the real one than the gap without."], "structure": {"cell": {"a": 4.446, "c": 31.845}, "sites": [["Mg", "4e", 0, 0, 0.1979], ["Cd", "2a", 0, 0, 0], ["Zn", "4e", 0, 0, 0.4005], ["Te", "2c", 0, 0.5, 0.25], ["Te", "4f", 0, 0.5, 0.0538], ["Te", "4f", 0, 0.5, 0.6456]], "relaxed_in": "r²SCAN+rVV10", "starting_structure": "a calculated one, made by putting other elements into a structure from the Materials Project or the Crystallography Open Database and relaxing it with the learned potential PET-OMat"}, "values": {"static_permittivity": 9.09, "electronic_permittivity": 6.47, "ionic_permittivity": 2.62, "refractive_index": 2.54, "principal_refractive_indices": [2.517, 2.557, 2.557], "birefringence": 0.039, "reflectance_below_the_gap": 0.19, "electronic_polarisability_Å3_per_formula_unit": 48.5, "static_permittivity_tensor": [[9.21, 0, 0], [0, 9.21, 0], [0, 0, 8.83]], "electronic_permittivity_tensor": [[6.54, 0, 0], [0, 6.54, 0], [0, 0, 6.34]], "born_charges_e": [{"site": "Mg", "mean": 1.99, "tensor": [[1.84, 0, 0], [0, 1.77, 0], [0, 0, 2.37]]}, {"site": "Cd", "mean": 2.04, "tensor": [[2.07, 0, 0], [0, 2.07, 0], [0, 0, 1.97]]}, {"site": "Zn", "mean": 2.03, "tensor": [[2.16, 0, 0], [0, 2.27, 0], [0, 0, 1.67]]}, {"site": "Te1", "mean": -2.09, "tensor": [[-1.9, 0, 0], [0, -1.9, 0], [0, 0, -2.47]]}, {"site": "Te2", "mean": -1.96, "tensor": [[-2.19, 0, 0], [0, -1.93, 0], [0, 0, -1.76]]}, {"site": "Te3", "mean": -2.04, "tensor": [[-1.82, 0, 0], [0, -2.26, 0], [0, 0, -2.03]]}], "infrared_active_frequencies_cm-1": [33, 40, 46, 55, 72, 118, 148, 160, 162, 168, 175, 239, 245, 280], "permittivity_that_each_adds": [0.0, 0.07, 0.0, 0.0, 0.02, 0.0, 0.38, 0.12, 0.29, 0.44, 0.39, 0.08, 0.52, 0.3], "other_optical_frequencies_cm-1": [70, 129, 187, 300], "highest_polar_longitudinal_frequency_cm-1": 302}, "ground_state": {"method": "r²SCAN+rVV10", "program": "dft", "energy_above_hull_meV_per_atom": 15, "magnetic_order": "none"}, "notes_on_the_results": {"notes": ["Of the 2.62 that the ions add to the mean permittivity, 0.52 comes from the vibration at 245 cm⁻¹ (kinetic energy 83% Mg and 17% Te), 0.44 from that at 168 cm⁻¹ (60% Zn and 40% Te) and 0.39 from that at 175 cm⁻¹ (73% Zn and 26% Te). The lowest vibration that adds 0.1 or more is at 148 cm⁻¹ (56% Te and 43% Cd), and adds 0.38. The polar vibrations' mean frequency, weighted by what each adds and taken over inverse squares, is 183 cm⁻¹. That leaves out those under 148 cm⁻¹, which together add only 0.10.", "The lowest optical vibration's kinetic energy is 60% Te, 20% Zn and 17% Cd, and the highest one's 95% Mg."]}, "run_times": {"this_property": ["r²SCAN+rVV10 finite-difference Γ-point phonons with their ground state (10 atoms, 49 k-points): 2.9 min on 4 vCPUs (Intel Xeon 6975P-C).", "r²SCAN DFPT permittivity and Born charges with their ground state (10 atoms, 49 k-points, 200-point k-mesh for the density and further k-points of its own for the field's response): 44 s on 16 vCPUs (AMD EPYC).", "Together these used 23 vCPU-minutes."]}}